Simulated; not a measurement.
{"formula": "Cu2ZnSiSe4", "space_group": "Pmn2_1", "property": "doping limits", "method": {"name": "r²SCAN supercells of the charged native defects, at one k-point, corrected for their size, and set against HSE06's band edges, with the energies of some that come near setting a limit from a larger supercell of 160 atoms", "program": "VASP 6.6.1, with our DFT code for the band edges and the permittivity, and pydefect 0.10.1 for the correction", "known_error": "Where two crystals' limits differed by 0.75 eV or more, the one with the lower value had reached the higher measured carrier density in 26 of 26 p-type pairs, mostly against three oxides, and 36 of 47 n-type ones, and in wide gaps the limits can be too hopeful by 0.7 eV or more."}, "notes": ["The limits are from vacancies of Cu, Zn, Si and Se; the vacancy of a whole SiSe₄ ion; interstitial Cu, Zn, Si and Se; the antisites Se on Cu, Se on Zn, Se on Si, Cu on Se, Zn on Se, Zn on Cu, Si on Cu, Si on Zn, Cu on Zn, Cu on Si, Zn on Si and Si on Se. Net charges are in brackets, with any spin. With its electrons paired, each is taken at its usual charges, or, if it has none, at growing charges of both signs, up to one that is too great for it, and beyond 4 only as far as its ions' full charges lead. Unpaired electrons are tried where one of those states has a level for them. A listed state needn't be the defect's stable one anywhere in the gap, and at a high charge may include carriers that the host traps beside it. No molecular ion was calculated as an interstitial. The supercell has 64 atoms, and its images lie 12.1 Å apart. There, at one mean-value k-point, away from Γ, VASP relaxed 158 defect structures with PBEsol, and then, with r²SCAN, each defect's best at each charge that it held. A relaxation stops, often at its first step in the second functional, once it is predicted to gain under 4 meV more in the first or 8 meV in the second, and that gain is counted. One that runs out of steps may have up to 50 meV left. The size correction (after Kumagai and Oba) uses a static permittivity of 9.5 to 10.4 by axis.", "A limit is the Fermi level at which the first of these native defects costs nothing, and says nothing of whether a dopant dissolves or is shallow.", "The remaining notes are on the crystal's structure and ground state.", "r²SCAN puts Cu's and Ag's filled d levels too high, so such a compound's gap is typically 0.6 to 1.1 eV too narrow, and can close."], "caution": "Some of these results are doubtful; see the notes after them.", "structure": {"cell": {"a": 7.738, "b": 6.772, "c": 6.452}, "sites": [["Cu", "4b", 0.2478, 0.1732, 0], ["Zn", "2a", 0, 0.3484, 0.4898], ["Si", "2a", 0, 0.6687, 0.9899], ["Se", "2a", 0, 0.3493, 0.8726], ["Se", "2a", 0, 0.6813, 0.3471], ["Se", "4b", 0.2399, 0.8369, 0.8703]], "relaxed_in": "r²SCAN", "starting_structure": "a calculated one from the Materials Project"}, "values": {"host_band_gap_eV": 1.68, "p_type_limit_above_valence_band_eV": 0.03, "n_type_limit_below_conduction_band_eV": 1.05, "growth_for_these_limits": "the only one that competing phases leave"}, "ground_state": {"method": "r²SCAN", "program": "our DFT code", "energy_above_hull_meV_per_atom": 4, "magnetic_order": "none"}, "notes_on_the_results": {"notes": ["Aligned by the mean electrostatic potential, HSE06's valence-band top lies 0.59 eV below r²SCAN's, and its conduction-band bottom 0.16 eV above r²SCAN's, whose gap is 0.92 eV with the supercell's settings. The chemical potentials are bounded by the crystal's competing phases, calculated in our DFT code with r²SCAN at 0 K. Any lower form of its own formula is ignored. These energies put the crystal 4 meV per atom above its competing phases of other formulas, which is within the functional's error, so it is taken as level with them, which narrows the chemical potentials' range or fixes them.", "With r²SCAN, VASP also relaxed the defects that come within 0.2 eV of setting a limit in a larger supercell, of 160 atoms whose images lie 15.5 Å apart, and corrected them likewise. That changed their energies by −0.01 eV for Zn on Cu (+), −0.01 eV for Cu on Zn (−) and 0.00 eV for the Cu vacancy (−). The results include those changes, while the structures and the other defects' energies are the first cell's. The first cell alone gave a p-type limit of 0.02 eV and an n-type limit of 1.03 eV. In our tests, doubling the cell once more moved such defects' pinning levels by 0.03 eV on average, either way, and by 0.16 at most.", "p-type limit: 0.03 eV, counted from the valence-band top into the gap. With the Fermi level there, Zn on Cu (+) costs nothing. By HSE06's edges that is too near the edge to tell whether p-type doping is hindered. This is with chemical potentials, counted from the elements at 0 K, of −0.02 eV for Cu, −1.08 eV for Zn, −0.33 eV for Si and −0.62 eV for Se, in equilibrium with solid Cu₄Si from our own calculations, solid ZnSe from the Materials Project, solid Cu₃SiSe₄ from OQMD and solid SiSe₂ (structure by analogy). The limit depends on how stable solid Cu₃SiSe₄ really is, for which only a predicted structure was used.", "In that growth, with the Fermi level at the valence-band top, the formation energies, in the order in which the donors would pin it, are −0.03 eV for Zn on Cu (+), 0.77 eV for Si on Zn (2+), 1.79 eV for Si on Cu (3+), 0.73 eV for interstitial Cu (+), 1.64 eV for interstitial Zn (2+), 2.00 eV for Si on Cu (2+, spin 1/2), 2.19 eV for interstitial Si (2+), 1.24 eV for Si on Zn (+, spin 1/2), 2.52 eV for Zn on Se (2+), 5.08 eV for the SiSe₄ vacancy (4+), 1.90 eV for Cu on Se (+), 6.24 eV for the SiSe₄ vacancy (3+, spin 1/2), 2.19 eV for interstitial Zn (+, spin 1/2), 2.57 eV for Se on Cu (+), 3.11 eV for interstitial Si (+, spin 1/2) and 3.30 eV for Zn on Se (+, spin 1/2). Zn on Cu (+) has 4 Se at 2.45 to 2.48 Å, where Cu had 4 Se at 2.39 to 2.43 Å.", "n-type limit: 1.05 eV, counted from the conduction-band bottom into the gap. With the Fermi level there, Cu on Zn (−) costs nothing. This is in the same growth. The limit depends on how stable solid Cu₄Si and solid SiSe₂ really are, for which only a predicted structure was used.", "In that growth, with the Fermi level at the conduction-band bottom, the formation energies, in the order in which the acceptors would pin it, are −1.05 eV for Cu on Zn (−), −0.89 eV for the Cu vacancy (−), −1.33 eV for the Zn vacancy (2−), −0.75 eV for Zn on Si (2−), −0.27 eV for Cu on Si (2−, spin 1/2), −0.14 eV for Cu on Si (3−), 0.81 eV for the Si vacancy (3−, spin 1/2), 1.15 eV for the Si vacancy (4−), 0.48 eV for Zn on Si (−, spin 1/2), 1.28 eV for the Se vacancy (2−), 1.56 eV for Si on Se (2−), 2.84 eV for Cu on Se (3−), 4.10 eV for Zn on Se (4−), 2.70 eV for interstitial Se (2−), 3.32 eV for Zn on Se (2−), 1.75 eV for Si on Se (−, spin 1/2), 1.99 eV for Cu on Se (−), 2.82 eV for interstitial Se (−, spin 1/2) and 3.24 eV for Zn on Se (−, spin 1/2). Where a defect costs more at a greater charge, by these energies it never takes that charge with the Fermi level in the gap. Cu on Zn (−) has 4 Se at 2.38 to 2.44 Å, where Zn had 4 Se at 2.44 to 2.49 Å.", "The Se vacancy (2+), the Se vacancy (+), interstitial Si (4+), interstitial Si (3+), Se on Cu (3+), Se on Cu (2+), Se on Zn (4+), Se on Zn (2+), Se on Zn (3+), Se on Zn (+), Se on Si (2+), Se on Si (+), Cu on Se (3+), Cu on Se (2+), Zn on Se (4+) and Zn on Se (3+) are left out, since each doesn't hold that charge here, and takes electrons from the valence band or from distant atoms. Cu on Se (2−) is left out, since it doesn't hold that charge here, and gives electrons to the conduction band or to distant atoms. Whether a defect holds a charge was tested only in PBEsol or r²SCAN, so a state that is left out might be held with the Fermi level between r²SCAN's band edge and HSE06's. The p-type limit lies beyond r²SCAN's own band edge, so such a state could pin the Fermi level sooner. A hole or an electron in a wide orbital that is made of a band's own states is taken to move with that band's edge from r²SCAN to HSE06. The formation energies above include that change, which is 0.16 eV for the SiSe₄ vacancy (3+, spin 1/2), 0.59 eV for Zn on Se (+, spin 1/2) and 0.59 eV for Zn on Si (−, spin 1/2).", "Another form of this crystal is 4 meV per atom lower, so this one may be unstable to a distortion that this supercell can't hold."]}, "run_times": {"this_property": ["Our DFT code, r²SCAN single point (16 atoms, 36 k-points): 20 s on 4 vCPUs (AMD EPYC).", "Our DFT code, HSE06 single point with band energies (16 atoms, 54 k-points, bands at 3 k-points): 4.3 min on 16 vCPUs (AMD EPYC).", "Our DFT code, r²SCAN single point with band energies (16 atoms, 54 k-points, bands at 4 k-points): 31 s on 4 vCPUs (Intel Xeon).", "Our DFT code, r²SCAN DFPT Γ-point phonons, permittivity and Born charges with their ground state (16 atoms, 72 k-points, further k-points of its own for the field's response): 24 min on 4 vCPUs (Intel Xeon Platinum 8259CL).", "pydefect, finite-size charge corrections, 196 runs: 1 to 3 s each on 4 vCPUs, summing to 6.9 min.", "Its runs, timed or not, include those on the perfect crystal, and any on an element, but not those behind its hull of competing phases."]}}